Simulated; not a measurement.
{"formula": "YCuTeS", "space_group": "R-3m", "property": "refractive index and optical absorption", "method": {"name": "r²SCAN by independent particles, moved to HSE06's gap, without excitons, local fields, phonons or spin–orbit coupling", "program": "dft", "known_error": "In our tests on 54 crystals with direct gaps over 1.2 eV, it missed the refractive index measured below the gap by 3% on average, while Abbe numbers were about a quarter too high, and absorption near the edge was often only half the measured."}, "notes": ["If p, d or f levels of Te form a band edge, spin–orbit coupling mixes them, which can brighten a weak or forbidden transition, though not one that parity forbids, and can shrink the spread between polarisations.", "The onsets share the error of HSE06's gap. In our tests on 80 compounds of Cu or Ag, HSE06 missed the measured gap by 0.35 eV on average, and was usually too narrow.", "Coordinates of k are in the reciprocal axes of the conventional cell.", "The remaining notes are on the crystal's structure and ground state.", "r²SCAN puts Cu's and Ag's filled d levels too high, so such a compound's gap is typically 0.6 to 1.1 eV too narrow, and can close.", "With spin–orbit coupling a gap in r²SCAN is usually too narrow, so it needn't be nearer the real one than the gap without."], "caution": "Some of these results are doubtful; see the notes after them.", "structure": {"cell": {"a": 4.392, "c": 34.025}, "sites": [["Y", "6c", 0, 0, 0.1128], ["Cu", "6c", 0, 0, 0.3077], ["Te", "6c", 0, 0, 0.3848], ["S", "6c", 0, 0, 0.1967]], "relaxed_in": "r²SCAN", "starting_structure": "a calculated one from the Alexandria database"}, "values": {"refractive_index_at_long_wavelengths": 2.9, "electronic_permittivity": 8.43, "refractive_index_at_589_nm": 3.35, "refractive_index_at_589_nm_by_polarisation": {"across c": 3.38, "along c": 3.28}, "birefringence_at_long_wavelengths": 0.017, "birefringence_at_589_nm": 0.105, "abbe_number": null, "onset_of_direct_absorption_at_1_per_μm_eV": 2.35, "onset_above_band_gap_eV": 0.42, "onset_of_direct_absorption_at_10_per_μm_eV": 2.58, "direct_absorption_at_589_nm_per_μm": 0, "efficiency_of_an_ideal_solar_cell_0.5_μm_thick_by_direct_absorption_percent": 13.0}, "ground_state": {"method": "r²SCAN", "program": "dft", "energy_above_hull_meV_per_atom": 80, "magnetic_order": "none"}, "notes_on_the_results": {"notes": ["Every transition is moved up by 0.62 eV, which makes the least direct gap 2.18 eV, as in HSE06. The band gap in HSE06 is 1.93 eV, and without phonons nothing is absorbed between the two.", "The transition across r²SCAN's least direct gap, at the zone-boundary point k = (0, 0, 1.5), is forbidden or nearly so: its Kane energy 2|p|²/m is under 0.01 eV. The first transition at that point whose mean Kane energy is 1 eV or more lies 0.43 eV higher.", "Some polarisation reaches 1 per μm at 2.32 eV, and at 2.47 eV all of them do, a spread of 0.15 eV. By axis, it is first reached at 2.32 eV across c and 2.47 eV along c.", "Up to 9 eV, the mean ε₂, smoothed by 0.1 eV, has peaks of 9.4 at 3.1 eV, 10 at 4.9 eV, 9.5 at 5.7 eV and 10 at 6.6 eV.", "The mean index rises by 0.6801 from 656 to 486 nm, for an Abbe number of 3.5, which doesn't count, since the crystal absorbs at or near those wavelengths.", "Sunlight (AM1.5G) offers 16.2 mA/cm² above the band gap of 1.93 eV, of which a film 500 nm thick on a mirror, with no reflection at its front, absorbs 8.8 by direct transitions. With only the radiative loss of a perfect absorber with that gap, a film's efficiency would be 13.0%.", "Spin–orbit coupling, which is left out, narrows the least direct gap by 0.21 eV, and may move the onsets by as much. The absorption at 589 nm could then be much stronger.", "The remaining notes are on the crystal's structure and ground state.", "Another structure of this formula, one built by analogy with a form of LaCuTeS, in space group P2_1/c, lies 45 meV per atom below the crystal."]}, "run_times": {"this_property": ["HSE06 single point with band energies (8 atoms, 100 k-points, bands at 5 k-points): 42 s on 16 vCPUs (Intel Xeon).", "r²SCAN single point with independent-particle optics (8 atoms, 100 k-points, 98 bands, k·p interpolation between the k-points): 54 s on 4 vCPUs (Intel Xeon).", "r²SCAN single point with independent-particle optics (8 atoms, 100 k-points, 1 k-point for the optics, 25 empty bands): 19 s on 4 vCPUs (Intel Xeon).", "Together these used 16 vCPU-minutes."]}}